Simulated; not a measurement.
{"formula": "Hf5Ru4Ag", "space_group": "P4/mmm", "property": "Bader charges", "method": {"name": "r²SCAN, with Bader's analysis of the density", "program": "our DFT code", "known_error": "In our tests on over 100 crystals, our DFT code's and VASP's mean charges of an element differed by 0.01 e in the median, and by about 0.3 e at most, in perchlorates, where our DFT code's match a calculation with all the electrons."}, "notes": ["Sites are numbered by element in the order of the structure's list, and are given only where an element's atoms differ by 0.05 e or more.", "A Bader charge is not an oxidation state: in a salt it's usually smaller, and in an alloy it also counts how the atoms share the space.", "Our own script averages the atoms' charges, and gives any maximum of the density on a bond between two like atoms of a non-metal or metalloid to those atoms.", "Electrons between the atoms, as in an electride, count as an atom's unless the density has a maximum there.", "The values leave out spin–orbit coupling."], "structure": {"cell": {"a": 3.221, "c": 16.785}, "sites": [["Hf", "1a", 0, 0, 0], ["Hf", "2g", 0, 0, 0.193], ["Hf", "2g", 0, 0, 0.3868], ["Ru", "2h", 0.5, 0.5, 0.0966], ["Ru", "2h", 0.5, 0.5, 0.2912], ["Ag", "1d", 0.5, 0.5, 0.5]], "relaxed_in": "r²SCAN", "starting_structure": "a calculated one from the Alexandria database"}, "values": {"mean_charges_e": {"Hf": 1.54, "Ru": -1.63, "Ag": -1.18}, "charges_of_unlike_sites_e": {"Hf1": 1.57, "Hf2": 1.57, "Hf3": 1.51, "Ru1": -1.59, "Ru2": -1.67}, "mean_basin_volumes_Å3": {"Hf": 13.4, "Ru": 21.2, "Ag": 22.2}}, "ground_state": {"method": "r²SCAN", "program": "our DFT code", "energy_above_hull_meV_per_atom": 47, "magnetic_order": "none"}, "run_times": {"this_property": ["Our DFT code, r²SCAN single point with Bader charges (10 atoms, 484 k-points): 46 s on 4 vCPUs (Intel Xeon)."]}}